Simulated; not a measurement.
{"material": "amorphous Si₇₉B₂₁ oxide", "family": "silicate glasses and oxynitrides", "design": {"base": "Si", "second": "B", "second_percent": 21, "third": null, "third_percent": 0, "fourth": null, "fourth_percent": 0, "nitrogen": 0}, "nominal_atomic_percent": {"B": 7.25, "O": 65.46, "Si": 27.29}, "method": "One cell of this glass, which learned potentials quenched from the melt and DFT then relaxed. One cell's values scatter about the glass's. Springs kept the hot anions from pairing. So fast a quench leaves more disorder than a real glass has, and the composition may really crystallise or unmix. VASP then calculated the cells in r²SCAN+rVV10 at one k-point, without spin. A cell counts as relaxed if no force is over 0.15 eV/Å. A learned potential proposes how the ions follow a strain or a field, and directions in which it slides are pinned. That can leave one cell's modulus a fifth too high. The moduli are Voigt's averages, an upper bound. Neighbours are counted within 1.32 times the cation's usual distance to its three nearest anions, and their means are over the cations. The mean bond length averages each kind of bond's median. The formation energy is from the elements' crystals and molecules, whose runs had their own cutoff and k-meshes, with no correction. The electrons' responses are plain r²SCAN's. The spectrum is of independent electrons on a finer mesh, with the empty bands raised by HSE06's shift. Tauc's line is fitted where α is 30,000 to 200,000 per cm, and no gap is given where it ends well below the cells' lowest transitions. The index is at 633 nm, from ε∞ in a finite field, with that spectrum's dispersion.", "check_against_measurements": {"summary": "Against measurements on dense films and bulk glasses of oxides and oxynitrides, this method's mean error, and its root-mean-square error in a change, were: density 1% low and 5% (45 cases); Young's modulus 18% low and 21% (29 cases); index 1% high and 3% (34 cases); dielectric constant κ 3% low and 37% (76 cases); Tauc gap 13% low and 23% (31 cases, and 1 with no value). Over amorphous materials of all sorts, they were 1% high and 2% for 50 bond lengths, and 1% high and 13% for 53 coordination numbers. No formation energy or thermal conductivity was compared.", "properties": {"density": {"bar": "met", "least_change_taken_as_resolved": "12%"}, "Young's modulus": {"bar": "missed, with an error in a change of 21% (23% among films), against a bar of 11% and 64% for predicting no change", "least_change_taken_as_resolved": "26%"}, "refractive index": {"bar": "missed, with an error in a change of 4.1% among films, against a bar of 3.5% and 19% for predicting no change", "least_change_taken_as_resolved": "7%"}, "dielectric constant κ": {"bar": "missed, with an error in a change of 37% (45% among films), against a bar of 15% and 90% for predicting no change", "least_change_taken_as_resolved": "57%"}, "Tauc gap": {"bar": "missed, with an error in a change of 23%, against a bar of 9% and 39% for predicting no change", "least_change_taken_as_resolved": "26%"}, "mean bond length": {"bar": "missed, with an error in a change of 2.7% among films, against a bar of 2% and 22% for predicting no change", "least_change_taken_as_resolved": "4%"}, "mean coordination number": {"bar": "missed, with an error in a change of 13% (15% among films), against a bar of 10% and 69% for predicting no change", "least_change_taken_as_resolved": "17%"}}}, "caution": "Some of these results are doubtful; see the notes after them.", "atoms_in_the_cell": {"B": 6, "O": 63, "Si": 27}, "density_g_per_cm3": 2.324, "youngs_modulus_gpa": 58.674, "mean_coordination": 3.788, "mean_bond_length_angstrom": 1.587, "formation_energy_ev_per_atom": -2.887, "static_dielectric_constant": 3.965, "refractive_index": 1.495, "tauc_gap_ev": 8.059, "bulk_modulus_gpa": 28.531, "shear_modulus_gpa": 25.351, "electronic_dielectric_constant": 2.211, "hse06_gap_between_levels_at_gamma_ev": 7.275, "failures": [], "structure_from_the_learned_potential": {"cubic_cell_side_angstrom": 11.025, "positions_angstrom": {"B": [[2.605, 9.394, 5.561], [5.006, 0.042, 7.733], [2.795, 0.464, 0.881], [2.093, 5.822, 3.598], [8.42, 7.91, 3.998], [6.464, 9.459, 8.998]], "O": [[1.568, 0.826, 7.711], [4.931, 7.482, 8.2], [1.815, 4.561, 4.033], [8.049, 0.218, 5.765], [2.839, 8.723, 4.401], [2.932, 10.277, 0.194], [5.099, 8.397, 3.242], [5.591, 8.542, 5.83], [7.598, 8.971, 4.114], [8.841, 2.374, 7.029], [10.319, 6.457, 10.762], [0.521, 6.694, 8.45], [1.367, 5.01, 10.237], [2.368, 3.572, 1.169], [3.922, 6.477, 6.02], [5.341, 10.191, 8.643], [9.308, 0.148, 8.107], [9.496, 5.639, 2.096], [10.642, 0.748, 5.901], [4.92, 3.811, 1.302], [10.244, 8.868, 7.789], [1.846, 10.502, 5.498], [8.127, 7.437, 0.683], [6.53, 8.999, 10.278], [10.982, 2.635, 8.447], [1.068, 6.738, 3.458], [10.079, 5.502, 4.584], [1.736, 7.685, 10.564], [7.783, 1.987, 0.987], [6.33, 3.263, 10.232], [5.116, 4.909, 7.674], [6.667, 2.281, 4.995], [7.236, 6.228, 8.359], [9.792, 8.064, 4.031], [8.017, 0.814, 3.226], [7.79, 10.179, 1.201], [1.931, 2.312, 9.944], [3.373, 3.848, 5.972], [0.489, 7.389, 5.922], [1.538, 0.828, 1.311], [5.577, 4.675, 4.988], [3.83, 1.325, 1.178], [3.762, 3.961, 9.983], [1.703, 2.089, 5.222], [4.657, 0.875, 6.914], [3.353, 6.295, 3.322], [9.954, 0.585, 1.381], [9.139, 9.366, 10.15], [2.857, 8.322, 1.797], [5.488, 5.749, 10.246], [5.868, 10.773, 4.358], [7.931, 4.099, 3.705], [8.274, 4.669, 0.146], [9.264, 6.709, 6.894], [8.763, 2.474, 9.733], [9.278, 4.608, 8.341], [3.169, 8.94, 6.743], [7.85, 6.678, 3.846], [0.531, 9.516, 0.879], [7.726, 4.604, 6.246], [3.58, 2.763, 3.433], [0.243, 0.404, 10.056], [7.517, 9.336, 8.133]], "Si": [[5.659, 6.09, 8.664], [4.394, 7.871, 6.702], [10.671, 7.395, 7.304], [8.837, 5.414, 3.545], [3.681, 2.845, 1.823], [3.539, 7.926, 3.189], [0.745, 6.488, 10.041], [6.971, 3.864, 5.004], [10.876, 6.926, 4.498], [4.504, 4.965, 6.167], [9.44, 3.018, 8.385], [2.626, 3.281, 4.655], [2.024, 8.926, 0.572], [2.288, 3.742, 10.579], [8.329, 5.517, 7.414], [7.814, 3.121, 10.854], [9.225, 0.848, 6.647], [9.071, 9.651, 8.556], [0.912, 1.482, 9.034], [9.024, 6.05, 0.609], [0.251, 0.08, 0.637], [7.114, 0.781, 4.564], [6.004, 9.146, 4.374], [1.222, 0.821, 6.113], [8.365, 0.625, 1.674], [5.141, 4.22, 10.75], [7.912, 8.959, 0.128]]}}, "structure_relaxed_by_dft": {"cubic_cell_side_angstrom": 10.938, "positions_angstrom": {"B": [[2.582, 9.305, 5.481], [4.942, 0.086, 7.607], [2.786, 0.431, 0.872], [2.114, 5.741, 3.548], [8.387, 7.878, 3.947], [6.417, 9.39, 8.897]], "O": [[1.531, 0.719, 7.641], [4.907, 7.469, 8.159], [1.81, 4.498, 4.01], [7.888, 0.223, 5.779], [2.887, 8.617, 4.348], [2.903, 10.174, 0.153], [5.128, 8.291, 3.167], [5.556, 8.453, 5.772], [7.571, 8.942, 4.087], [8.778, 2.389, 6.959], [10.18, 6.44, 10.612], [0.555, 6.589, 8.33], [1.268, 4.906, 10.181], [2.348, 3.512, 1.19], [3.823, 6.431, 6.018], [5.346, 10.184, 8.516], [9.196, 0.167, 8.081], [9.457, 5.59, 2.062], [10.502, 0.687, 5.843], [4.902, 3.769, 1.309], [10.243, 8.829, 7.789], [1.778, 10.375, 5.366], [8.017, 7.386, 0.717], [6.442, 8.951, 10.189], [0.002, 2.6, 8.365], [1.106, 6.677, 3.381], [10.039, 5.475, 4.552], [1.72, 7.583, 10.447], [7.691, 1.972, 0.976], [6.256, 3.232, 10.1], [5.095, 4.893, 7.643], [6.548, 2.3, 4.989], [7.214, 6.208, 8.346], [9.76, 8.03, 3.941], [7.935, 0.858, 3.249], [7.668, 10.109, 1.244], [1.958, 2.235, 9.871], [3.348, 3.787, 5.969], [0.536, 7.389, 5.841], [1.535, 0.789, 1.338], [5.512, 4.702, 4.947], [3.831, 1.283, 1.166], [3.705, 3.981, 9.912], [1.653, 2.05, 5.197], [4.524, 0.886, 6.786], [3.386, 6.19, 3.277], [9.86, 0.565, 1.412], [9.048, 9.314, 10.118], [2.879, 8.208, 1.742], [5.45, 5.737, 10.212], [5.765, 10.693, 4.302], [7.872, 4.068, 3.678], [8.153, 4.65, 0.15], [9.201, 6.735, 6.817], [8.723, 2.487, 9.655], [9.274, 4.618, 8.256], [3.134, 8.906, 6.691], [7.812, 6.643, 3.814], [0.527, 9.394, 0.909], [7.66, 4.62, 6.205], [3.578, 2.694, 3.439], [0.227, 0.372, 10.001], [7.485, 9.194, 8.058]], "Si": [[5.633, 6.078, 8.631], [4.348, 7.825, 6.659], [10.634, 7.371, 7.226], [8.795, 5.372, 3.513], [3.673, 2.792, 1.831], [3.57, 7.82, 3.128], [0.712, 6.402, 9.93], [6.898, 3.874, 4.973], [10.839, 6.899, 4.424], [4.449, 4.936, 6.149], [9.408, 3.025, 8.307], [2.607, 3.22, 4.647], [2.014, 8.814, 0.545], [2.247, 3.681, 10.512], [8.293, 5.528, 7.358], [7.732, 3.1, 10.754], [9.103, 0.842, 6.61], [9.016, 9.571, 8.519], [0.92, 1.418, 8.963], [8.926, 6.017, 0.598], [0.239, 0.047, 0.669], [6.991, 0.802, 4.556], [5.971, 9.072, 4.322], [1.172, 0.758, 6.044], [8.269, 0.632, 1.7], [5.095, 4.199, 10.673], [7.801, 8.903, 0.161]]}}, "notes_on_the_results": {"known_limit": "Over the 6 cells of amorphous Si₇₉B₂₁ oxide, 3 of the 44 B atoms have only two neighbours. The learned potential's fast quench often leaves such atoms, so boron's coordination here, and the properties that depend on it, needn't be a real glass's."}, "run_times": ["melt and quench on the learned potential PET-MAD-S 1.6 (with VASP's single points, to correct its pressure), 6 runs (96 to 104 atoms): 4,156 to 9,091 s each on 4 vCPUs (AMD EPYC, Intel Xeon).", "r²SCAN+rVV10 relaxation in VASP, 6 runs (96 to 104 atoms): 273 to 1,172 s each on 16 vCPUs (AMD EPYC, Intel Xeon).", "r²SCAN response to a field in VASP, 4 runs (96 to 101 atoms): 721 to 2,018 s each on 16 vCPUs (AMD EPYC, Intel Xeon).", "r²SCAN response to a field in VASP (again, by damped steps, as the Born charges had missed their sum rule), 3 runs (96 to 101 atoms): 879 to 1,903 s each on 16 vCPUs (AMD EPYC, Intel Xeon).", "r²SCAN+rVV10 force constants in VASP, 4 runs (96 to 101 atoms): 388 to 584 s each on 16 vCPUs (AMD EPYC, Intel Xeon).", "r²SCAN+rVV10 elastic constants in VASP, 6 runs (96 to 104 atoms): 499 to 1,132 s each on 16 vCPUs (AMD EPYC, Intel Xeon).", "HSE06 levels in VASP, 4 runs (96 to 101 atoms): 123 to 170 s each on 16 vCPUs (AMD EPYC, Intel Xeon).", "r²SCAN optical spectrum in VASP, 4 runs (96 to 101 atoms): 398 to 609 s each on 16 vCPUs (AMD EPYC)."]}